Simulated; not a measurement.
{"formula": "TiNbRu2", "space_group": "Fm-3m", "property": "Mössbauer parameters", "of": {"nucleus": "99Ru"}, "method": {"name": "r²SCAN", "program": "dft", "known_error": "In our tests its isomer shifts missed 11 measured ones by 0.06 mm/s on average, of a range of 1.9."}, "notes": ["The parameters are for atoms at rest. Velocities are for the γ ray of 89.4 keV.", "The isomer shift is against Ru metal, from the density at the nucleus by a straight line that is fitted to the measured shifts of 11 sites. Four of those are complex ions, which we calculated in salts of our own choice."], "structure": {"cell": {"a": 6.229}, "sites": [["Ti", "4a", 0, 0, 0], ["Nb", "4b", 0.5, 0.5, 0.5], ["Ru", "8c", 0.25, 0.25, 0.25]], "relaxed_in": "r²SCAN", "starting_structure": "a calculated one from the Materials Project"}, "values": {"sites": {"Ru": {"isomer_shift_mm_per_s": 0.02, "quadrupole_coupling_mm_per_s": 0}}}, "ground_state": {"method": "r²SCAN", "program": "dft", "energy_above_hull_meV_per_atom": 43, "magnetic_order": "none"}, "notes_on_the_results": {"notes": ["By Löwdin's projections, Ru's d orbitals hold 7.37 electrons. These counts move charge from anions to cations, so they compare only between sites with like neighbours, and to about 0.03 electron."]}, "run_times": {"this_property": ["r²SCAN single point with electric field gradients, 2 runs (4 atoms): 21 s (19×19×19 k-mesh) and 27 s (25×25×25 k-mesh) on 4 vCPUs (Intel Xeon).", "r²SCAN single point (4 atoms, 15×15×15 k-mesh): 18 s on 4 vCPUs (Intel Xeon).", "Together these used 4.4 vCPU-minutes."]}}